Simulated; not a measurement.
{"formula": "C5H8NO8PSr2", "space_group": "P-1", "property": "electric field gradients and quadrupole couplings", "method": {"name": "r²SCAN+rVV10", "program": "dft", "known_error": "In our tests on 74 crystals, 83 quadrupole couplings of various elements lay typically 10% from the measured ones, and within 25% four times in five, though small ones can be far off."}, "notes": ["The gradients are for atoms at rest. Vzz is the tensor's principal value of largest size. A coupling is the size of eQVzz/h, for the isotope's tabulated quadrupole moment Q (Stone, IAEA, INDC(NDS)-0833, 2021). A site's number counts its element's sites in the structure's order.", "Our tests had no ²H, and no ¹⁴N in a molecule. Where water or a CH₃, NH₃ or NH₄ group turns, a measured coupling is an average, and can be far smaller.", "The remaining notes are on the crystal's structure and ground state.", "The gap in r²SCAN+rVV10 is typically 20 to 30% too narrow, by our tests."], "caution": "Some of these results are doubtful; see the notes after them.", "structure": {"cell": {"a": 6.816, "b": 7.151, "c": 11.318, "alpha": 95.36, "beta": 103.65, "gamma": 95.05}, "sites": [["Sr", "2i", 0.0421, 0.1518, 0.3569], ["Sr", "2i", 0.3037, 0.6655, 0.4197], ["C", "2i", 0.2289, 0.4062, 0.1359], ["C", "2i", 0.293, 0.6045, 0.1083], ["C", "2i", 0.3611, 0.3835, 0.7813], ["C", "2i", 0.4853, 0.9109, 0.1976], ["C", "2i", 0.49, 0.9698, 0.6794], ["P", "2i", 0.1879, 0.3648, 0.6308], ["O", "2i", 0.048, 0.1769, 0.596], ["O", "2i", 0.0508, 0.9817, 0.8645], ["O", "2i", 0.0564, 0.5237, 0.6389], ["O", "2i", 0.1507, 0.2849, 0.0449], ["O", "2i", 0.2511, 0.3771, 0.246], ["O", "2i", 0.3209, 0.3822, 0.539], ["O", "2i", 0.3368, 0.851, 0.6377], ["O", "2i", 0.3677, 1.0015, 0.3734], ["N", "2i", 0.4515, 0.7078, 0.2091], ["H", "2i", 0.0221, 0.1106, 0.096], ["H", "2i", 0.1002, 0.0929, 0.9238], ["H", "2i", 0.1567, 0.6782, 0.0943], ["H", "2i", 0.2786, 0.342, 0.8492], ["H", "2i", 0.3379, 0.5934, 0.021], ["H", "2i", 0.3501, 0.9526, 0.1369], ["H", "2i", 0.3849, 0.0556, 0.8409], ["H", "2i", 0.4034, 0.5363, 0.8008]], "relaxed_in": "r²SCAN+rVV10", "starting_structure": "a measured one from the Crystallography Open Database"}, "values": {"sites": {"Sr1": {"Vzz_1e21_V_per_m2": -3.85, "asymmetry": 0.83, "isotope": "87Sr", "quadrupole_coupling_size_MHz": 28.4, "highest_NQR_line_MHz": 4.46}, "Sr2": {"Vzz_1e21_V_per_m2": 3.72, "asymmetry": 0.84, "isotope": "87Sr", "quadrupole_coupling_size_MHz": 27.5, "highest_NQR_line_MHz": 4.3}, "C1": {"Vzz_1e21_V_per_m2": 3.91, "asymmetry": 0.33}, "C2": {"Vzz_1e21_V_per_m2": 2.31, "asymmetry": 0.42}, "C3": {"Vzz_1e21_V_per_m2": 2.54, "asymmetry": 0.07}, "C4": {"Vzz_1e21_V_per_m2": 2.46, "asymmetry": 0.53}, "C5": {"Vzz_1e21_V_per_m2": 4.18, "asymmetry": 0.35}, "P": {"Vzz_1e21_V_per_m2": 1.47, "asymmetry": 0.81}, "O1": {"Vzz_1e21_V_per_m2": 7.34, "asymmetry": 0.27, "isotope": "17O", "quadrupole_coupling_size_MHz": 4.54, "highest_NQR_line_MHz": 1.34}, "O2": {"Vzz_1e21_V_per_m2": -13.0, "asymmetry": 0.88, "isotope": "17O", "quadrupole_coupling_size_MHz": 8.02, "highest_NQR_line_MHz": 2.16}, "O3": {"Vzz_1e21_V_per_m2": 7.45, "asymmetry": 0.19, "isotope": "17O", "quadrupole_coupling_size_MHz": 4.61, "highest_NQR_line_MHz": 1.37}, "O4": {"Vzz_1e21_V_per_m2": -12.4, "asymmetry": 0.64, "isotope": "17O", "quadrupole_coupling_size_MHz": 7.65, "highest_NQR_line_MHz": 2.15}, "O5": {"Vzz_1e21_V_per_m2": -12.4, "asymmetry": 0.6, "isotope": "17O", "quadrupole_coupling_size_MHz": 7.69, "highest_NQR_line_MHz": 2.17}, "O6": {"Vzz_1e21_V_per_m2": 7.54, "asymmetry": 0.08, "isotope": "17O", "quadrupole_coupling_size_MHz": 4.67, "highest_NQR_line_MHz": 1.4}, "O7": {"Vzz_1e21_V_per_m2": -13.0, "asymmetry": 0.44, "isotope": "17O", "quadrupole_coupling_size_MHz": 8.05, "highest_NQR_line_MHz": 2.33}, "O8": {"Vzz_1e21_V_per_m2": -12.8, "asymmetry": 0.63, "isotope": "17O", "quadrupole_coupling_size_MHz": 7.89, "highest_NQR_line_MHz": 2.22}, "N": {"Vzz_1e21_V_per_m2": -11.5, "asymmetry": 0.03, "Vzz_axis": "at 73° to its shortest bond (to C)", "isotope": "14N", "quadrupole_coupling_size_MHz": 5.68, "highest_NQR_line_MHz": 4.31}, "H1": {"Vzz_1e21_V_per_m2": 2.94, "asymmetry": 0.18, "isotope": "2H", "quadrupole_coupling_size_MHz": 0.203, "highest_NQR_line_MHz": 0.162}, "H2": {"Vzz_1e21_V_per_m2": 3.8, "asymmetry": 0.12, "isotope": "2H", "quadrupole_coupling_size_MHz": 0.262, "highest_NQR_line_MHz": 0.205}, "H3": {"Vzz_1e21_V_per_m2": 2.62, "asymmetry": 0.05, "isotope": "2H", "quadrupole_coupling_size_MHz": 0.181, "highest_NQR_line_MHz": 0.138}, "H4": {"Vzz_1e21_V_per_m2": 2.57, "asymmetry": 0.08, "isotope": "2H", "quadrupole_coupling_size_MHz": 0.177, "highest_NQR_line_MHz": 0.136}, "H5": {"Vzz_1e21_V_per_m2": 2.62, "asymmetry": 0.06, "isotope": "2H", "quadrupole_coupling_size_MHz": 0.181, "highest_NQR_line_MHz": 0.139}, "H6": {"Vzz_1e21_V_per_m2": 2.66, "asymmetry": 0.06, "isotope": "2H", "quadrupole_coupling_size_MHz": 0.184, "highest_NQR_line_MHz": 0.141}, "H7": {"Vzz_1e21_V_per_m2": 2.61, "asymmetry": 0.06, "isotope": "2H", "quadrupole_coupling_size_MHz": 0.18, "highest_NQR_line_MHz": 0.138}, "H8": {"Vzz_1e21_V_per_m2": 2.68, "asymmetry": 0.09, "isotope": "2H", "quadrupole_coupling_size_MHz": 0.185, "highest_NQR_line_MHz": 0.143}}}, "ground_state": {"method": "r²SCAN+rVV10", "program": "dft", "energy_above_hull_meV_per_atom": 146, "magnetic_order": "none"}, "notes_on_the_results": {"notes": ["By Löwdin's projections, N's p orbital along the axis of Vzz holds 1.66 electrons, and the two across it 1.13 each on average. These counts move charge from anions to cations, so they compare only between sites with like neighbours, and to about 0.03 electron. In our tests such counts followed large changes of a gradient, but not always those of about 10%.", "Where the asymmetry is near 1, Vzz's sign and axis say little."]}, "run_times": {"this_property": ["r²SCAN+rVV10 single point with electric field gradients (50 atoms, 80 k-points): 26 s on 16 vCPUs (AMD EPYC).", "r²SCAN+rVV10 single point (50 atoms, 80 k-points): 58 s on 16 vCPUs (AMD EPYC).", "Together these used 22 vCPU-minutes."]}}